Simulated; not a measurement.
{"formula": "MgIr2Al2", "space_group": "P4/mbm", "property": "Bader charges", "method": {"name": "r²SCAN, with Bader's analysis of the density", "program": "our DFT code", "known_error": "In our tests on over 100 crystals, our DFT code's and VASP's mean charges of an element differed by 0.01 e in the median, and by about 0.3 e at most, in perchlorates, where our DFT code's match a calculation with all the electrons."}, "notes": ["A Bader charge is not an oxidation state: in a salt it's usually smaller, and in an alloy it also counts how the atoms share the space.", "Our own script averages the atoms' charges, and gives any maximum of the density on a bond between two like atoms of a non-metal or metalloid to those atoms.", "Electrons between the atoms, as in an electride, count as an atom's unless the density has a maximum there.", "The values leave out spin–orbit coupling."], "caution": "The crystal's structure or ground state is in some doubt; see the notes after the results.", "values": {"mean_charges_e": {"Mg": 1.57, "Ir": -2.88, "Al": 2.09}, "mean_basin_volumes_Å3": {"Mg": 6.2, "Ir": 29.3, "Al": 5.4}}, "structure": {"cell": {"a": 7.208, "c": 2.907}, "sites": [["Mg", "2a", 0, 0, 0], ["Ir", "4g", 0.1522, 0.6522, 0], ["Al", "4h", 0.3565, 0.8565, 0.5]], "relaxed_in": "r²SCAN", "starting_structure": "a calculated one from the Alexandria database"}, "ground_state": {"method": "r²SCAN", "program": "our DFT code", "energy_above_hull_meV_per_atom": 50, "magnetic_order": "none"}, "notes_on_the_results": {"notes": ["The remaining notes are on the crystal's structure and ground state.", "Another structure of this formula, one from Alexandria in space group P4/mbm too but with its atoms arranged differently, lies 12 meV per atom below the crystal."]}, "run_times": {"this_property": ["Our DFT code, r²SCAN single point with Bader charges (10 atoms, 550 k-points): 31 s on 4 vCPUs (Intel Xeon)."]}}